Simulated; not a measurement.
{"formula": "Mg8PdAg2", "space_group": "C2/m", "property": "optical response and colour of a metal", "method": {"name": "r²SCAN", "program": "dft", "known_error": "In our tests on 21 metals, its reflectance near 633 nm missed the measured one by 4 percentage points in the median, but by 19 to 28 in copper, TiN and AuAl₂, and in an earlier test by 38 in VN."}, "notes": ["The spectrum is that of independent particles, without local fields or spin–orbit coupling. The free electrons' damping isn't calculated, but taken as 0.1 eV. The transitions between bands are smeared by 0.1 eV, and their lifetimes, which would smooth peaks and dips, are left out.", "A reflectance is a flat surface's at normal incidence, and the colour is that of its mirror reflection in daylight. They and ε are means over polarisations. The film is free-standing and has that mean ε, and the sunlight is AM1.5G. The sphere is far smaller than the wavelength, and a value for a range is a mean over photon energy. The dip is the lowest clear local minimum from 390 to 750 nm, and its place is only rough.", "The lowest plasmon is taken as the first energy at which ε₁ rises through zero with an ε₂ under 2, or under 5 if that zero is sharp. The strongest peak of energy loss can lie far higher. Over 8 eV ε₁ often grazes zero, so the plasmon can be many eV wide, and another zero could have counted. Its energy hasn't been tested against measurement."], "values": {"unscreened_plasma_energy_of_free_electrons_eV": 6.4, "least_unscreened_plasma_energy_over_polarisations_eV": 5.57, "polarisation_of_plasmon_and_onset": "in the direction in which the crystal conducts best", "lowest_plasmon_eV": 10.17, "interband_onset_eV": null, "reflectance_percent": {"450 nm": 77, "550 nm": 78, "633 nm": 76, "650 nm": 74}, "permittivity_at_633_nm": {"ε1": -19, "ε2": 21}, "dip_in_reflectance": {"wavelength_nm": 740, "reflectance_percent": 70}, "interband_ε2": {"0.5 eV": 119, "0.75 eV": 47, "1 eV": 24, "1.25 eV": 17, "1.5 eV": 17, "2 eV": 19, "3 eV": 5.8, "5 eV": 1.7}, "plasmonic_quality_−ε1/ε2_at_633_nm": 0.9, "colour_CIELAB": {"L*": 91, "a*": -1, "b*": 1, "C*": 1}, "sunlight_absorbed_by_an_opaque_piece_percent": 20, "daylight_through_a_10_nm_film_percent": 23, "width_of_hyperbolic_range_eV": 0.0, "absorption_of_a_small_sphere_in_water_um2_per_um3": {"400 to 700 nm": 12, "700 to 1350 nm": 3.5}, "mean_interband_ε2_from_800_to_2500_nm": 37}, "structure": {"cell": {"a": 15.145, "b": 4.661, "c": 6.645, "beta": 112.7}, "sites": [["Mg", "4i", 0.1078, 0, 0.4299], ["Mg", "4i", 0.1617, 0, 0.9246], ["Mg", "4i", 0.3195, 0, 0.7588], ["Mg", "4i", 0.4796, 0, 0.2271], ["Pd", "2a", 0, 0, 0], ["Ag", "4i", 0.3152, 0, 0.3291]], "relaxed_in": "r²SCAN", "starting_structure": "a calculated one from the Alexandria database"}, "ground_state": {"method": "r²SCAN", "program": "dft", "energy_above_hull_meV_per_atom": 32, "magnetic_order": "none"}, "notes_on_the_results": {"notes": ["The free electrons' plasma energy is 6.40 eV (7.0 at 10° from c, 6.6 along b and 5.6 nearly perpendicular to the bc plane). The plasmon is given for light polarised in the direction in which the crystal conducts best. With the transitions between bands, the lowest plasmon lies at 10.17 eV, where that polarisation's ε₁ rises through zero and ε₂, with the free electrons' part, is 0.78.", "Up to 8 eV, the mean ε₂ of the transitions between bands has a local peak of 22 at 1.8 eV. For light polarised in the direction in which the crystal conducts best, the ε₂ of the transitions between bands is already over 1 at 0.3 eV, the lowest energy that is looked at, so no onset is given. A clear window, in which it stays under 1 just above the plasmon, is looked for only where the plasmon lies under 5 eV.", "At 633 nm, by axis, ε is −22 + 17i perpendicular to the bc plane, −21 + 22i along c and −14 + 24i along b. Depending on the polarisation, the reflectance runs from 69 to 83%, a contrast of 13 points by the unrounded values.", "Between 0.5 and 5 eV, a small sphere of it in water absorbs with its most prominent peak at 4.89 eV, where its cross-section for each volume is 289 μm² per μm³ and ε is −3.2 + 1.7i. The sphere's plasmon needs ε₁ near −3.5 and a small ε₂."]}, "run_times": {"this_property": ["r²SCAN single point with independent-particle optics (11 atoms, 315 k-points, 138 bands, k·p interpolation between the k-points): 61 s on 16 vCPUs (AMD EPYC)."]}}